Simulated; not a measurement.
{"formula": "Li2Ga3VO8", "space_group": "P1", "property": "electric field gradients and quadrupole couplings", "method": {"name": "r²SCAN", "program": "dft", "known_error": "In our tests on 74 crystals, 83 quadrupole couplings of various elements lay typically 10% from the measured ones, and within 25% four times in five, though small ones can be far off."}, "notes": ["The gradients are for atoms at rest. Vzz is the tensor's principal value of largest size. A coupling is the size of eQVzz/h, for the isotope's tabulated quadrupole moment Q (Stone, IAEA, INDC(NDS)-0833, 2021). A site's number counts its element's sites in the structure's order.", "The remaining notes are on the crystal's structure and ground state.", "In a chromate or an alkali metal's vanadate, the gap in r²SCAN can be too wide, as four were by 15 to 23% in our tests."], "caution": "Some of these results are doubtful; see the notes after them.", "structure": {"cell": {"a": 5.118, "b": 5.422, "c": 6.513, "alpha": 89.78, "beta": 89.47, "gamma": 89.36}, "sites": [["Li", "1a", 0, 0, 0], ["Li", "1a", 0.4923, 0.6692, 0.4995], ["Ga", "1a", 0.0121, 0.4796, 0.733], ["Ga", "1a", 0.4759, 0.1427, 0.263], ["Ga", "1a", 0.9887, 0.9857, 0.5006], ["V", "1a", 0.4969, 0.6508, 0.9973], ["O", "1a", 0.0641, 0.1549, 0.7398], ["O", "1a", 0.121, 0.6694, 0.525], ["O", "1a", 0.1271, 0.1081, 0.2593], ["O", "1a", 0.1671, 0.6474, 0.9596], ["O", "1a", 0.5688, 0.4697, 0.2094], ["O", "1a", 0.6044, 0.943, 0.04], ["O", "1a", 0.6321, 0.9898, 0.4739], ["O", "1a", 0.6489, 0.545, 0.7788]], "relaxed_in": "r²SCAN", "starting_structure": "a calculated one from the Materials Project"}, "values": {"sites": {"Li1": {"Vzz_1e21_V_per_m2": -0.25, "asymmetry": 0.26, "isotope": "7Li", "quadrupole_coupling_size_MHz": 0.246, "highest_NQR_line_MHz": 0.124}, "Li2": {"Vzz_1e21_V_per_m2": -0.21, "asymmetry": 0.29, "isotope": "7Li", "quadrupole_coupling_size_MHz": 0.201, "highest_NQR_line_MHz": 0.102}, "Ga1": {"Vzz_1e21_V_per_m2": -13.4, "asymmetry": 0.44, "Vzz_axis": "at 25° to its shortest bond (to O)", "isotope": "69Ga", "quadrupole_coupling_size_MHz": 55.4, "highest_NQR_line_MHz": 28.5}, "Ga2": {"Vzz_1e21_V_per_m2": -9.6, "asymmetry": 0.86, "Vzz_axis": "at 33° to its shortest bond (to O)", "isotope": "69Ga", "quadrupole_coupling_size_MHz": 39.7, "highest_NQR_line_MHz": 22.2}, "Ga3": {"Vzz_1e21_V_per_m2": 2.11, "asymmetry": 0.35, "Vzz_axis": "at 59° to its shortest bond (to O)", "isotope": "69Ga", "quadrupole_coupling_size_MHz": 8.71, "highest_NQR_line_MHz": 4.45}, "V": {"Vzz_1e21_V_per_m2": -1.8, "asymmetry": 0.9, "isotope": "51V", "quadrupole_coupling_size_MHz": 2.26, "highest_NQR_line_MHz": 0.443}, "O1": {"Vzz_1e21_V_per_m2": -8.04, "asymmetry": 0.97, "isotope": "17O", "quadrupole_coupling_size_MHz": 4.98, "highest_NQR_line_MHz": 1.32}, "O2": {"Vzz_1e21_V_per_m2": 7.66, "asymmetry": 0.94, "isotope": "17O", "quadrupole_coupling_size_MHz": 4.74, "highest_NQR_line_MHz": 1.27}, "O3": {"Vzz_1e21_V_per_m2": -7.59, "asymmetry": 0.88, "isotope": "17O", "quadrupole_coupling_size_MHz": 4.7, "highest_NQR_line_MHz": 1.27}, "O4": {"Vzz_1e21_V_per_m2": 4.45, "asymmetry": 0.62, "isotope": "17O", "quadrupole_coupling_size_MHz": 2.76, "highest_NQR_line_MHz": 0.777}, "O5": {"Vzz_1e21_V_per_m2": 5.41, "asymmetry": 0.65, "isotope": "17O", "quadrupole_coupling_size_MHz": 3.35, "highest_NQR_line_MHz": 0.938}, "O6": {"Vzz_1e21_V_per_m2": 4.32, "asymmetry": 0.53, "isotope": "17O", "quadrupole_coupling_size_MHz": 2.67, "highest_NQR_line_MHz": 0.765}, "O7": {"Vzz_1e21_V_per_m2": 7.92, "asymmetry": 0.77, "isotope": "17O", "quadrupole_coupling_size_MHz": 4.9, "highest_NQR_line_MHz": 1.35}, "O8": {"Vzz_1e21_V_per_m2": 4.57, "asymmetry": 0.79, "isotope": "17O", "quadrupole_coupling_size_MHz": 2.83, "highest_NQR_line_MHz": 0.776}}}, "ground_state": {"method": "r²SCAN", "program": "dft", "energy_above_hull_meV_per_atom": 110, "magnetic_order": "none"}, "notes_on_the_results": {"notes": ["By Löwdin's projections, Ga1's p orbital along the axis of Vzz holds 0.44 electrons, and the two across it 0.41 each on average; Ga2's p orbital along the axis of Vzz holds 0.43 electrons, and the two across it 0.42 each on average; Ga3's p orbital along the axis of Vzz holds 0.41 electrons, and the two across it 0.42 each on average. These counts move charge from anions to cations, so they compare only between sites with like neighbours, and to about 0.03 electron. In our tests an imbalance of under 0.2 electron followed the gradient poorly.", "Where the asymmetry is near 1, Vzz's sign and axis say little."]}, "run_times": {"this_property": ["r²SCAN single point with electric field gradients (14 atoms, 200 k-points): 13 s on 16 vCPUs (Intel Xeon).", "r²SCAN single point (14 atoms, 200 k-points): 20 s on 16 vCPUs (Intel Xeon).", "Together these used 8.8 vCPU-minutes."]}}